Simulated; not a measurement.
{"title": "Selective deposition: H₂ [hydrogen] on what MoOCl₄ [tetrachlorooxomolybdenum] leaves on amorphous Ta₂O₅ with 4.7 OH per nm²", "notation": "A star marks what is bound to the surface. Where an atom is called the face's, it may be the fragment's.", "series": [{"series": "Selective deposition: H₂ [hydrogen] on what MoOCl₄ [tetrachlorooxomolybdenum] leaves on each surface", "what_changes": "the surface"}, {"series": "Selective deposition: H₂ [hydrogen] on what each precursor leaves on amorphous Ta₂O₅ with 4.7 OH per nm²", "what_changes": "the precursor"}, {"series": "Selective deposition: each co-reactant on what MoOCl₄ [tetrachlorooxomolybdenum] leaves on amorphous Ta₂O₅ with 4.7 OH per nm²", "what_changes": "the co-reactant"}], "method": {"slab": "The slab was cut from a glass that the learned potential PET-MAD-S 1.6 quenched from the melt, and that r²SCAN+rVV10 relaxed to zero stress. Its lower part is held, and carries three split water molecules. That potential placed the water, and annealed the slab, and r²SCAN+rVV10 then chose among several forms. It carries the product of the fastest first reaction that was found, O–H* + MoOCl₄ → O–MoOCl₃* + HCl. For this record DFT relaxed all but the 49 held atoms of the slab's 106 (MoTa₂₄H₁₁O₆₇Cl₃), in a periodic cell of 11.13 by 11.42 Å at 92° (1.27 nm²) that is 27.5 Å high.", "dft": "Plane-wave PAW DFT, with a cutoff of 540 eV (around which the plane waves fade out), the Γ point alone, Gaussian smearing of 0.01 eV and a dipole correction. Each gas is one molecule in a box, at the same cutoff. Structures were converged on r²SCAN+rVV10's own forces, to 0.03 eV/Å unless a doubt says otherwise, by our optimiser, in which a learned potential only chooses the next point. Each energy is then a single point with a search for lower electronic states, magnetic ones included. The values in HSE06-D3(BJ), optB88-vdW, rev-vdW-DF2 and ωB97M-V are such single points on r²SCAN+rVV10's structures, and not those methods' own minima or saddles.", "search_for_poses": "The bound state is the lowest unreacted one that the searches for reactions met, so only places near the reacting sites were tried.", "search_for_reactions": "The sorts of reaction were chosen by rule, from the molecule's groups and the face's sites. Each was searched with the potential PET-MAD (PET-MAD-S 1.6, learned from r²SCAN without spin), with D3(BJ) added, from many docked starts at a few sites of each kind, by climbing from half-made bonds and by driving them. A second search with a learned potential proposed further paths. DFT followed the likeliest paths of the likeliest sorts, going by their tops and by how firmly their products are held. A product is its own path's, and a lower one may lie at another site. A saddle has a negative curvature in DFT, and was followed down on both sides. No barrier was searched for between the gas, the bound state and a path's own start. A lower path, or another reaction altogether, may exist.", "warnings": "The optimiser's points go through the program's interface for dynamics, which can warn of a trajectory's energy whenever the search jumps to an unrelated structure. A real change of electronic state at a given structure shows against its single point, and is then listed as a doubt.", "states": "All of these are r²SCAN+rVV10's, unless a key names another method. An atom's number is its place in the cell, and a bonded neighbour is any atom within about 1.3 times the sum of the covalent radii, which at a saddle can be a mere contact. Energies count from the surface before the step, with any arriving gas far away. An imaginary wavenumber is from DFT's curvature along a direction that the optimiser's model gave, so its size is a lower limit. A slab's gap and edges are those of the whole thin slab at its k-points, surface states and underside included, so they aren't the material's own. Where a molecule has no bound empty level, its LUMO is a state of its box. The dipole is the whole cell's, and is positive where its positive end is on top. Lists of vibrations hold the other atoms still, and so can give a smaller imaginary one. Positions are those of the molecule and the atoms that hold it, with the vacuum along +z."}, "known_errors": ["This method's transition states missed our check against measurements: r²SCAN+rVV10 put 18 of 19, mostly of small molecules on silicon and metals, lower against the gas than experiments do, and was off by 0.38 eV on average (76% of their mean size, or 3.7 decades in a rate at 250 °C), and rev-vdW-DF2 by 0.30 eV (59%). A second check judged r²SCAN+rVV10's mean errors by pass marks that we fixed beforehand. Its measurements are mostly of small molecules, and its desorptions mostly of weakly bound ones, near 200 K. The 55 free-energy barriers to desorption from metals were 22% off, mostly too high, which passes, but is no better than guessing one value for all (rev-vdW-DF2 was 30% off, mostly too low, and misses). Without Au and Ag r²SCAN+rVV10's error is 32%, which would miss. The 31 on bare oxides and graphite were 18% off, which passes (rev-vdW-DF2 was 29% off, and misses). The 20 prefactors of desorption were 1.5 decades off, mostly too high, which only just passes, but is no better than guessing one value for all. The 16 free-energy barriers to a first reaction on metals were 26% off, mostly too low, which misses (rev-vdW-DF2 was 26% off, mostly too low, and misses). The 14 free-energy barriers to a layer's decomposition on metals were 51% off, mostly too high, which misses, and is no better than guessing one value for all (rev-vdW-DF2 was 50% off, and misses). The worst was four times too high, in a perfect layer that left its fragments no free site, and 3 more layers gave no value. The 10 chances that a precursor reacts at a collision were 4.2 decades off, too high in 8, which misses, and is no better than guessing one value for all (rev-vdW-DF2 was 4.0 decades off, too high in 8, and misses). About half of those references are our estimates from the dose that saturates a face, whereas the calculation is for its best site. The 12 chances that H₂ or CH₄ reacts at a collision with a metal were 1.6 decades off, too high in 12, which passes (rev-vdW-DF2 was 1.0 decades off, too high in 10, and passes). The 43 full layers' densities were 27% off, which misses. On metals the outcome was right for 42 of 43 molecules that react on heating, and 18 of 27 that leave whole, which misses. Another 5 of its slowest cases hadn't ended. No rate was checked for a precursor of Mo, Ru or Hf, on a native oxide, or for any precursor on a layer.", "In r²SCAN+rVV10, 39 bound states moved by 0.02 eV on average (1% of the binding), and by 0.2 eV at most. The tops of 34 fastest reactions moved by 0.11 eV (11% of the barrier): four were lower by 0.1 to 0.5 eV, and three were higher, the worst by 0.8 and 1.2 eV. Once a slower reaction's top fell by 0.5 eV, which made it the fastest. Both searches share their potentials and their rules for sites, so they can miss the same path.", "Outside the rates, energies are electronic ones, extrapolated to no smearing, with no zero-point, thermal or entropy terms and no spin–orbit coupling. They hold for this slab and coverage, and the slab's size wasn't varied for this case.", "The face is one ideal slab, without steps, defects or impurities other than any that its description names, and it carries one such molecule in each cell.", "These are calculated steps on ideal slabs, and no forecast of whether or where a film grows, even where the methods agree. A rule that we built on such steps called 22 of 50 published cases of selective deposition rightly (44%), where always saying “no selectivity” gets 25.", "The Ta₂O₅ slab isn't in its lowest form. The values here count from the slab as it was prepared, unless they say otherwise."], "doubts": ["This is one patch of 1.3 nm² of one glass, whose sites differ from each other and from other patches'.", "The fragment is taken as given. By r²SCAN+rVV10 at 250 °C and 10 Pa it forms at 10^4.2 s⁻¹ for each site. That first reaction has doubts of its own."], "binding": {"value": {"quantity": "adsorption energy, which is negative where it binds. With its sign turned it's the barrier to desorption, if none lies in the way of adsorption", "eV": {"r²SCAN+rVV10": -0.08, "HSE06-D3(BJ)": -0.11, "optB88-vdW": -0.1, "rev-vdW-DF2": -0.08, "ωB97M-V": -0.09}, "agreement": "The slab's 5 methods with dispersion agree on the sign, and span 0.03 eV, about a value near zero."}, "held_by": "no bond or hydrogen bond, going by distances", "shortest_distances_Å": {"its H to the face's H": 2.14}, "states": {"the surface alone": {"bonded_neighbours_Å": {"H95": "O94 0.96"}, "bader_charges_e": {"H95": 0.61}, "gap_eV": {"r²SCAN+rVV10": 2.35, "HSE06-D3(BJ)": 3.27}, "band_edges_from_the_vacuum_eV": {"r²SCAN+rVV10": {"highest_filled": -7.64, "lowest_empty": -5.29}, "HSE06-D3(BJ)": {"highest_filled": -8.27, "lowest_empty": -5.01}}, "dipole_e_Å": -0.34}, "the free molecule": {"bonded_neighbours_Å": {"H107": "H108 0.74", "H108": "H107 0.74"}, "bader_charges_e": {"H107": 0.0, "H108": 0.0}, "homo_lumo_gap_eV": {"r²SCAN+rVV10": 10.91, "HSE06-D3(BJ)": 11.49}}, "the bound molecule": {"bonded_neighbours_Å": {"H95": "O94 0.96", "H107": "H108 0.75", "H108": "H107 0.75"}, "bader_charges_e": {"H95": 0.62, "H107": 0.01, "H108": 0.0, "sum over the atoms from the gas": 0.01}, "gap_eV": {"r²SCAN+rVV10": 2.35, "HSE06-D3(BJ)": 3.27}, "dipole_e_Å": -0.33}}, "vibrations": {"method": "r²SCAN+rVV10, harmonic, with imaginary wavenumbers written as negative", "moving_atoms": "H2", "zero_point_energy_less_the_reactants_eV": 0.06, "wavenumbers_per_cm": [4368, 414, 205, 169, 149, 85]}, "positions_Å": "O94 5.85 11.50 18.00; H95 5.62 10.79 18.60; H107 4.87 8.80 18.83; H108 4.85 8.92 19.56"}, "reactions": [{"sort": "transfer of its hydrogen to the fragment's Cl", "equation": "MoOCl₃* + H₂ → MoHOCl₂* + HCl", "reacting_bonds": {"where_the_path's_search_began": "at the grafted Mo, with the molecule's hydrogen going straight to the Cl", "bonds_to_form": ["H108–Cl106", "Mo102–H107"], "bonds_to_break": ["H107–H108"], "bonds_free_to_break_or_stay": ["Mo102–Cl106"]}, "outcome": "One saddle was found on the path. Another proposed path has a saddle 0.13 eV lower in r²SCAN+rVV10, but was passed over, as its product was poorer or its other stages higher or not found.", "values": [{"quantity": "barrier, from the bound molecule to the highest saddle", "eV": {"r²SCAN+rVV10": 0.99, "HSE06-D3(BJ)": 1.06, "optB88-vdW": 1.1, "rev-vdW-DF2": 1.01, "ωB97M-V": 1.14}, "agreement": "The slab's 5 methods with dispersion span 0.15 eV, or 15% of r²SCAN+rVV10's value."}, {"quantity": "energy of the highest saddle, from the reactants apart", "eV": {"r²SCAN+rVV10": 0.91, "HSE06-D3(BJ)": 0.95, "optB88-vdW": 1.0, "rev-vdW-DF2": 0.93, "ωB97M-V": 1.05}, "agreement": "The slab's 5 methods with dispersion agree on the sign, and span 0.14 eV, or 15% of r²SCAN+rVV10's value."}, {"quantity": "reaction energy with all the products on the surface, from the reactants apart", "eV": {"r²SCAN+rVV10": 0.57, "HSE06-D3(BJ)": 0.42, "optB88-vdW": 0.64, "rev-vdW-DF2": 0.58, "ωB97M-V": 0.44}, "agreement": "The slab's 5 methods with dispersion agree on the sign, and span 0.22 eV, or 39% of r²SCAN+rVV10's value."}, {"quantity": "reaction energy with the by-product in the gas, from the reactants apart", "eV": {"r²SCAN+rVV10": 1.0, "HSE06-D3(BJ)": 0.86, "optB88-vdW": 1.1, "rev-vdW-DF2": 0.97, "ωB97M-V": 0.73}, "agreement": "The slab's 5 methods with dispersion agree on the sign, and span 0.37 eV, or 37% of r²SCAN+rVV10's value."}, {"quantity": "desorption energy of the by-product, which includes the surface's relaxation afterwards, with no barrier searched for", "eV": {"r²SCAN+rVV10": 0.43, "HSE06-D3(BJ)": 0.44, "optB88-vdW": 0.46, "rev-vdW-DF2": 0.4, "ωB97M-V": 0.3}, "agreement": "The slab's 5 methods with dispersion agree on the sign, and span 0.16 eV, or 37% of r²SCAN+rVV10's value."}], "states": [{"state": "the path's start", "is": "a minimum", "energy_eV": -0.02, "lengths_Å": {"H108–Cl106": 3.33, "Mo102–H107": 3.7, "H107–H108": 0.74, "Mo102–Cl106": 2.38}, "bonded_neighbours_Å": {"Mo102": "O103 1.66, O100 1.75, Cl105 2.33, Cl106 2.38, Cl104 2.39", "Cl106": "Mo102 2.38", "H107": "H108 0.74", "H108": "H107 0.74"}, "bader_charges_e": {"Mo102": 2.52, "Cl106": -0.57, "H107": 0.0, "H108": 0.0, "sum over the atoms from the gas": 0.0}, "gap_eV": {"r²SCAN+rVV10": 2.48, "HSE06-D3(BJ)": 3.46}, "dipole_e_Å": -0.45}, {"state": "the saddle", "is": "a saddle", "energy_eV": 0.91, "lengths_Å": {"H108–Cl106": 1.68, "Mo102–H107": 1.93, "H107–H108": 0.91, "Mo102–Cl106": 3.05}, "angles_deg": {"H107–H108–Cl106": 168, "Mo102–Cl106–H108": 43, "H108–H107–Mo102": 91, "Cl106–Mo102–H107": 57}, "imaginary_wavenumber_per_cm": 394, "bonded_neighbours_Å": {"Mo102": "O103 1.66, O100 1.75, H107 1.93, H108 2.15, Cl105 2.30, Cl104 2.34", "Cl106": "H108 1.68", "H107": "H108 0.91, Mo102 1.93", "H108": "H107 0.91, Cl106 1.68, Mo102 2.15"}, "bader_charges_e": {"Mo102": 2.49, "Cl106": -0.6, "H107": -0.28, "H108": 0.27}, "gap_eV": {"r²SCAN+rVV10": 2.42, "HSE06-D3(BJ)": 3.32}, "dipole_e_Å": -0.28}, {"state": "the path's end", "is": "a minimum", "energy_eV": 0.57, "lengths_Å": {"H108–Cl106": 1.32, "Mo102–H107": 1.73, "H107–H108": 1.46, "Mo102–Cl106": 4.07}, "bonded_neighbours_Å": {"Mo102": "O103 1.67, O100 1.77, H107 1.73, Cl105 2.30, Cl104 2.35", "Cl106": "H108 1.32", "H107": "Mo102 1.73", "H108": "Cl106 1.32"}, "bader_charges_e": {"Mo102": 2.41, "Cl106": -0.37, "H107": -0.31, "H108": 0.33}, "gap_eV": {"r²SCAN+rVV10": 2.72, "HSE06-D3(BJ)": 3.82}, "dipole_e_Å": -0.32}, {"state": "the surface after the step", "is": "a minimum", "lengths_Å": {"Mo102–H107": 1.7}, "bonded_neighbours_Å": {"Mo102": "O103 1.67, O100 1.79, H107 1.70, Cl105 2.30, Cl104 2.35", "H107": "Mo102 1.70"}, "bader_charges_e": {"Mo102": 2.38, "H107": -0.26}, "gap_eV": {"r²SCAN+rVV10": 2.73, "HSE06-D3(BJ)": 3.71}, "band_edges_from_the_vacuum_eV": {"r²SCAN+rVV10": {"highest_filled": -7.55, "lowest_empty": -4.82}, "HSE06-D3(BJ)": {"highest_filled": -8.18, "lowest_empty": -4.47}}, "dipole_e_Å": -0.3}, {"state": "the leaving gas", "is": "a molecule of HCl", "lengths_Å": {"H108–Cl106": 1.28}, "bonded_neighbours_Å": {"Cl106": "H108 1.28", "H108": "Cl106 1.28"}, "bader_charges_e": {"Cl106": -0.29, "H108": 0.29}, "homo_lumo_gap_eV": {"r²SCAN+rVV10": 7.77, "HSE06-D3(BJ)": 8.29}}], "vibrations_at_its_top": {"method": "r²SCAN+rVV10, harmonic, with imaginary wavenumbers written as negative", "moving_atoms": "H2ClMoO", "zero_point_energy_less_the_reactants_eV": 0.11, "wavenumbers_per_cm": [2168, 1463, 1034, 1031, 980, 660, 401, 323, 275, 208, 201, 109, 106, 73, -370]}, "positions_Å": {"the saddle": "O100 3.76 7.91 17.12; Mo102 4.16 7.19 18.67; O103 2.72 6.86 19.43; Cl104 4.60 5.03 17.89; Cl105 4.75 9.05 19.88; Cl106 7.16 7.28 18.11; H107 5.47 6.49 19.90; H108 6.15 6.74 19.35", "the surface after the step": "O100 3.48 7.99 17.02; Mo102 3.79 7.34 18.66; O103 2.46 6.80 19.51; Cl104 4.58 5.27 17.86; Cl105 4.27 9.30 19.76; H107 5.27 7.03 19.43"}}, {"sort": "transfer of its hydrogen to the fragment's O", "equation": "MoOCl₃* + H₂ → MoHCl₃(OH)*", "reacting_bonds": {"where_the_path's_search_began": "at the grafted Mo, with the molecule's hydrogen going straight to the O", "bonds_to_form": ["H108–O103", "Mo102–H107"], "bonds_to_break": ["H107–H108"]}, "outcome": "One saddle was found on the path. The product has a lower form, which a learned potential found and DFT relaxed, and the way to it wasn't calculated. The reaction energy is that form's.", "values": [{"quantity": "barrier, from the bound molecule to the highest saddle", "eV": {"r²SCAN+rVV10": 1.89, "HSE06-D3(BJ)": 2.06, "optB88-vdW": 2.0, "rev-vdW-DF2": 1.88, "ωB97M-V": 2.1}, "agreement": "The slab's 5 methods with dispersion span 0.22 eV, or 12% of r²SCAN+rVV10's value."}, {"quantity": "energy of the highest saddle, from the reactants apart", "eV": {"r²SCAN+rVV10": 1.81, "HSE06-D3(BJ)": 1.95, "optB88-vdW": 1.9, "rev-vdW-DF2": 1.8, "ωB97M-V": 2.01}, "agreement": "The slab's 5 methods with dispersion agree on the sign, and span 0.21 eV, or 12% of r²SCAN+rVV10's value."}, {"quantity": "reaction energy with all the products on the surface, from the reactants apart", "eV": {"r²SCAN+rVV10": 0.53, "HSE06-D3(BJ)": 0.38, "optB88-vdW": 0.7, "rev-vdW-DF2": 0.59, "ωB97M-V": 0.42}, "agreement": "The slab's 5 methods with dispersion agree on the sign, and span 0.32 eV, or 60% of r²SCAN+rVV10's value."}], "states": [{"state": "the saddle", "is": "a saddle", "energy_eV": 1.81, "lengths_Å": {"H108–O103": 1.14, "Mo102–H107": 1.87, "H107–H108": 1.23}, "angles_deg": {"H107–H108–O103": 134, "H108–H107–Mo102": 74}, "imaginary_wavenumber_per_cm": 1342, "bonded_neighbours_Å": {"Mo102": "O100 1.76, O103 1.79, H107 1.87, H108 1.93, Cl104 2.29, Cl105 2.37, Cl106 2.44", "O103": "H108 1.14, Mo102 1.79", "H107": "Mo102 1.87", "H108": "O103 1.14, Mo102 1.93"}, "bader_charges_e": {"Mo102": 2.48, "O103": -0.87, "H107": -0.34, "H108": 0.47, "sum over the atoms from the gas": 0.13}, "gap_eV": {"r²SCAN+rVV10": 2.0, "HSE06-D3(BJ)": 2.89}, "dipole_e_Å": -0.22}, {"state": "the settled product", "bonded_neighbours_Å": {"Mo102": "H107 1.64, O100 1.74, O103 1.87, Cl106 2.36, Cl104 2.38, Cl105 2.47", "O103": "H108 0.97, Mo102 1.87", "H107": "Mo102 1.64", "H108": "O103 0.97"}, "bader_charges_e": {"Mo102": 2.3, "O103": -1.03, "H107": -0.05, "H108": 0.6}, "gap_eV": {"r²SCAN+rVV10": 2.42, "HSE06-D3(BJ)": 3.44}, "dipole_e_Å": -0.36}]}], "rates": {"about": "Rates are by transition-state theory, from each named method's energies on r²SCAN+rVV10's structures, with a value for each temperature. The spread is the range of the methods' logarithms. rev-vdW-DF2 and optB88-vdW are close kin, so their agreement shows little. Gases are ideal, with their translation, rigid rotation, symmetry number and spin. Calculated vibrations are r²SCAN+rVV10's harmonic ones, of the whole molecule and of the surface's light atoms that it engages. A small imaginary one counts as real, and any under 50 cm⁻¹ is raised to that. Estimated vibrations come from a rule of ours, which turns a gas's rigid motions into soft vibrations and is fitted to calculated ones, so their prefactors are only typical ones. On 919 calculated states, most of them outside that fit, it misses the free energy's thermal part by 12% on average (about 13-fold in a rate at 280 °C), and by far more with bulky ligands, so it's shifted to match a like calculated state where there is one. Where H₂ meets a precursor's fragment, the estimate for a top or an added product is instead the median of the like calculated ones, which misses those by 7% on average. Every site is taken to cover 0.2 nm², to match the calculated one, to ignore its neighbours and to trap each molecule that strikes it while it's empty. Desorption follows from that by detailed balance. “At once” marks a constant over kT/h, about 10¹³ s⁻¹, where this theory fails and no spread is given. A reaction's rate is how fast an unreacted site is converted for good, if that were its only reaction. A product can fall back until its by-product leaves, or until a further step uses it up, which is assumed to take a second. Only the time that a site spends unreacted is counted, so a rate can exceed that step's. The rate includes the wait for a molecule, so it can't exceed the collisions, and methods that all reach that limit may still differ on the barrier. Tunnelling, other conformers and a weakly bound molecule's free gliding are left out, so the spread isn't the whole error. These are single steps on an ideal face, and not rates of growth.", "celsius": [150, 250, 350, 450], "gas_pressure_Pa": 10, "log10_collisions_with_a_site_per_second": [5.3, 5.2, 5.2, 5.1], "the_whole_molecule": {"vibrations": "calculated", "entropy_of_adsorption_J_per_mol_K_at_250_C_and_1_bar": -75, "desorption": {"log10_prefactor_per_second_at_250_C": 12.9, "arrhenius_activation_energy_eV_at_250_C": {"optB88-vdW": 0.01, "HSE06-D3(BJ)": 0.01}, "log10_rate_constant_per_second": {"r²SCAN+rVV10": ["at once", 13.0, 13.0, 13.0], "rev-vdW-DF2": ["at once", 13.0, 13.0, 13.0], "optB88-vdW": [12.8, 12.8, 12.8, 12.8], "HSE06-D3(BJ)": [12.8, 12.8, 12.8, 12.8], "ωB97M-V": [12.9, 12.9, 12.9, 12.9], "spread": [null, 0.2, 0.2, 0.2]}}, "log10_share_of_sites_taken_if_it_did_not_react": {"r²SCAN+rVV10": [-7.8, -7.8, -7.8, -7.8], "rev-vdW-DF2": [-7.8, -7.8, -7.8, -7.8], "optB88-vdW": [-7.6, -7.6, -7.7, -7.7], "HSE06-D3(BJ)": [-7.5, -7.6, -7.6, -7.6], "ωB97M-V": [-7.6, -7.7, -7.7, -7.7], "spread": [0.3, 0.2, 0.2, 0.2]}}, "reactions": [{"equation": "MoOCl₃* + H₂ → MoHOCl₂* + HCl", "vibrations": "calculated", "over_its_transition_state_from_the_bound_molecule": {"log10_prefactor_per_second_at_250_C": 10.4, "arrhenius_activation_energy_eV_at_250_C": {"r²SCAN+rVV10": 0.96, "rev-vdW-DF2": 0.98, "optB88-vdW": 1.07, "HSE06-D3(BJ)": 1.03, "ωB97M-V": 1.11}, "log10_rate_constant_per_second": {"r²SCAN+rVV10": [-1.0, 1.2, 2.6, 3.7], "rev-vdW-DF2": [-1.3, 0.9, 2.4, 3.5], "optB88-vdW": [-2.4, 0.1, 1.7, 2.9], "HSE06-D3(BJ)": [-1.9, 0.5, 2.1, 3.2], "ωB97M-V": [-2.8, -0.3, 1.4, 2.6], "spread": [1.8, 1.5, 1.2, 1.1]}}, "log10_reverse_rate_constant_per_second": {"r²SCAN+rVV10": [8.0, 8.8, 9.3, 9.6], "rev-vdW-DF2": [7.9, 8.6, 9.2, 9.6], "optB88-vdW": [7.8, 8.6, 9.1, 9.5], "HSE06-D3(BJ)": [5.8, 7.0, 7.8, 8.3], "ωB97M-V": [4.8, 6.2, 7.1, 7.8], "spread": [3.2, 2.6, 2.2, 1.8]}, "desorption_of_its_by_product": {"log10_prefactor_per_second_at_250_C": 14.8, "arrhenius_activation_energy_eV_at_250_C": {"r²SCAN+rVV10": 0.38, "rev-vdW-DF2": 0.34, "optB88-vdW": 0.4, "HSE06-D3(BJ)": 0.38, "ωB97M-V": 0.24}, "log10_rate_constant_per_second": {"r²SCAN+rVV10": [10.3, 11.2, 11.7, 12.1], "rev-vdW-DF2": [10.8, 11.5, 12.0, 12.4], "optB88-vdW": [10.0, 10.9, 11.5, 11.9], "HSE06-D3(BJ)": [10.3, 11.1, 11.7, 12.1], "ωB97M-V": [11.9, 12.5, 12.8, 13.1], "spread": [1.9, 1.6, 1.3, 1.2]}}, "log10_chance_that_a_colliding_molecule_reacts_before_it_leaves": {"r²SCAN+rVV10": [-14.1, -11.9, -10.4, -9.3], "rev-vdW-DF2": [-14.4, -12.1, -10.6, -9.4], "optB88-vdW": [-15.2, -12.8, -11.1, -9.9], "HSE06-D3(BJ)": [-14.6, -12.3, -10.7, -9.6], "ωB97M-V": [-15.7, -13.2, -11.5, -10.3], "spread": [1.6, 1.3, 1.1, 1.0]}, "log10_rate_per_site_per_second_if_it_were_the_only_reaction": {"r²SCAN+rVV10": [-8.8, -6.7, -5.2, -4.1], "rev-vdW-DF2": [-9.1, -6.9, -5.4, -4.3], "optB88-vdW": [-9.9, -7.5, -5.9, -4.8], "HSE06-D3(BJ)": [-9.4, -7.1, -5.6, -4.5], "ωB97M-V": [-10.5, -8.0, -6.3, -5.1], "spread": [1.7, 1.3, 1.1, 1.0]}}, {"equation": "MoOCl₃* + H₂ → MoHCl₃(OH)*", "note": "By r²SCAN+rVV10 at 250 °C its product mostly falls back, so its rate rests on the assumed further step, and would be higher if that is quicker.", "vibrations": "calculated and estimated", "over_its_transition_state_from_the_bound_molecule": {"log10_prefactor_per_second_at_250_C": 10.5, "log10_rate_constant_per_second": {"r²SCAN+rVV10": [-11.8, -7.5, -4.6, -2.5], "rev-vdW-DF2": [-11.6, -7.4, -4.5, -2.4], "optB88-vdW": [-13.0, -8.5, -5.5, -3.3], "HSE06-D3(BJ)": [-13.7, -9.1, -6.0, -3.7], "ωB97M-V": [-14.3, -9.5, -6.3, -4.0], "spread": [2.7, 2.1, 1.8, 1.6]}}, "log10_rate_per_site_per_second_if_it_were_the_only_reaction": {"r²SCAN+rVV10": [-19.6, -17.1, -16.0, -15.3], "rev-vdW-DF2": [-19.7, -17.7, -16.6, -15.7], "optB88-vdW": [-20.9, -18.7, -17.4, -16.5], "HSE06-D3(BJ)": [-21.2, -16.7, -14.8, -14.2], "ωB97M-V": [-21.9, -17.3, -15.2, -14.5], "spread": [2.3, 2.0, 2.6, 2.3]}}]}, "run_times": ["r²SCAN+rVV10 relaxation, with the learned potential PET-MAD choosing the steps, 9 runs (106 to 108 atoms): 64 to 290 s each on 16 vCPUs (AMD EPYC, Intel Xeon).", "r²SCAN+rVV10 single point, with a search for lower electronic states, 15 runs (106 to 108 atoms): 106 to 715 s each on 16 vCPUs (AMD EPYC, Intel Xeon).", "r²SCAN+rVV10 relaxation of a molecule in the DFT code, with the learned potential PET-MAD choosing the steps, 2 runs (2 atoms): 13 to 36 s each on 8 vCPUs (AMD EPYC, Intel Xeon).", "r²SCAN+rVV10 single point of a molecule in the DFT code, with a search for lower electronic states, 2 runs (2 atoms): 18 to 55 s each on 8 vCPUs (AMD EPYC, Intel Xeon).", "search for the step's paths with the learned potential PET-MAD and D3(BJ), 2 runs (108 atoms): 2,097 to 2,603 s each on 16 vCPUs (AMD EPYC).", "first guesses at the step's saddles with the learned potential PET-MAD and D3(BJ), 2 runs (108 atoms): 254 to 427 s each on 16 vCPUs (AMD EPYC, Intel Xeon).", "searches for saddles and their ends with a learned potential, and not DFT, 6 runs (108 atoms): 39 to 104 s each on one shared H100.", "turning groups about their bonds, with no energies, 2 runs: 2 s each on 4 vCPUs (AMD EPYC).", "checks of the proposed structures with the learned potential PET-MAD and D3(BJ), 2 runs (108 atoms): 360 to 391 s each on 8 vCPUs (Intel Xeon).", "r²SCAN+rVV10 search for saddles and their ends in the DFT code, with the learned potential PET-MAD choosing the steps, 2 runs (108 atoms): 1,126 to 1,456 s each on 32 vCPUs (AMD EPYC).", "anneals by molecular dynamics, and relaxations with a learned potential, and not DFT, 2 runs (106 to 108 atoms): 48 to 54 s each on one shared H100.", "rev-vdW-DF2 single point of a molecule in the DFT code, with a search for lower electronic states, 2 runs (2 atoms): 10 to 37 s each on 8 vCPUs (AMD EPYC, Intel Xeon).", "optB88-vdW single point of a molecule in the DFT code, with a search for lower electronic states, 2 runs (2 atoms): 10 to 11 s each on 8 vCPUs (AMD EPYC).", "HSE06-D3(BJ) single point of a molecule in the DFT code, with a search for lower electronic states, 2 runs (2 atoms): 9 to 11 s each on 8 vCPUs (AMD EPYC).", "ωB97M-V single point of a molecule in the DFT code, with a search for lower electronic states, 2 runs (2 atoms): 25 to 29 s each on 8 vCPUs (AMD EPYC).", "rev-vdW-DF2 single point, with a search for lower electronic states, 2 runs (106 to 108 atoms): 92 to 197 s each on 16 vCPUs (AMD EPYC, Intel Xeon).", "optB88-vdW single point, with a search for lower electronic states, 2 runs (106 to 108 atoms): 96 to 105 s each on 16 vCPUs (AMD EPYC, Intel Xeon).", "HSE06-D3(BJ) single point, with a search for lower electronic states, 2 runs (106 to 108 atoms): 821 to 975 s each on 16 vCPUs (Intel Xeon).", "ωB97M-V single point, with a search for lower electronic states, 2 runs (106 to 108 atoms): 2,777 to 4,571 s each on 16 vCPUs (Intel Xeon).", "rev-vdW-DF2 single points on 4 structures in the DFT code, with a search for lower electronic states (108 atoms): 284 s on 16 vCPUs (Intel Xeon).", "optB88-vdW single points on 4 structures in the DFT code, with a search for lower electronic states (108 atoms): 290 s on 16 vCPUs (Intel Xeon).", "HSE06-D3(BJ) single points on 4 structures in the DFT code, with a search for lower electronic states (108 atoms): 2,166 s on 16 vCPUs (AMD EPYC).", "ωB97M-V single points on 4 structures in the DFT code, with a search for lower electronic states (108 atoms): 7,394 s on 16 vCPUs (Intel Xeon).", "rev-vdW-DF2 single points on 3 structures in the DFT code, with a search for lower electronic states (108 atoms): 457 s on 16 vCPUs (Intel Xeon).", "optB88-vdW single points on 3 structures in the DFT code, with a search for lower electronic states (108 atoms): 202 s on 16 vCPUs (AMD EPYC).", "HSE06-D3(BJ) single points on 3 structures in the DFT code, with a search for lower electronic states (108 atoms): 2,208 s on 16 vCPUs (AMD EPYC).", "ωB97M-V single points on 3 structures in the DFT code, with a search for lower electronic states (108 atoms): 11,775 s on 16 vCPUs (Intel Xeon).", "r²SCAN+rVV10 force constants by finite differences in the DFT code, 6 runs (106 to 108 atoms): 188 to 1,486 s each on 16 vCPUs (Intel Xeon).", "r²SCAN+rVV10 force constants by finite differences in the DFT code, 2 runs (2 atoms): 25 to 29 s each on 8 vCPUs (AMD EPYC)."]}